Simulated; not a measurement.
{"formula": "BaIr2F12", "space_group": "P-1", "property": "effective masses", "method": {"name": "r²SCAN+rVV10 without spin–orbit coupling or phonons, as the bare bands' conductivity masses, averaged over each edge's carriers at 300 K", "program": "The DFT code and BoltzTraP2 26.3.1"}, "notes": ["A carrier's mass is the harmonic mean over directions.", "The distance to the next band is the least at one k-point, among the states within 0.1 eV of the edge.", "The moments are held in their order, which a real crystal may have lost at 300 K. Another order, even of nearly the same energy, can halve or double a heavy mass.", "Values are capped at 50 mₑ. A heavier mass is only rough, and the interpolation's noise can make it far too light.", "Coordinates of k are in the reciprocal axes of the conventional cell.", "The remaining notes are on the crystal's structure and ground state.", "The ground state's two gaps alone don't show whether spin–orbit coupling has inverted the bands.", "Without a U, the gap in r²SCAN+rVV10 of a compound with moments on an open d shell can be several times too narrow.", "With spin–orbit coupling a gap in r²SCAN+rVV10 is usually too narrow, unless the bands are inverted, so it needn't be nearer the real one than the gap without.", "The magnetic orders were compared without spin–orbit coupling, which is strong on Ir, and can change which is lowest.", "r²SCAN+rVV10 can choose the wrong magnetic order, or give one to a crystal that really has none."], "caution": "Some of these results are doubtful; see the notes after them.", "structure": {"cell": {"a": 4.872, "b": 4.965, "c": 8.716, "alpha": 92.6, "beta": 102.25, "gamma": 97.04}, "sites": [["Ba", "1a", 0, 0, 0], ["Ir", "2i", 0.3129, 0.3954, 0.725], ["F", "2i", 0.0449, 0.8254, 0.3037], ["F", "2i", 0.1544, 0.6806, 0.623], ["F", "2i", 0.2247, 0.5363, 0.9135], ["F", "2i", 0.3315, 0.3725, 0.2247], ["F", "2i", 0.398, 0.239, 0.5513], ["F", "2i", 0.4619, 0.1108, 0.8519]], "relaxed_in": "r²SCAN+rVV10", "starting_structure": "a calculated one from the Open Quantum Materials Database"}, "values": {"electron_mass_mₑ": "over 50", "electron_masses_by_direction_mₑ": {"at 19° from [1−10]": 40, "at 20° from [110]": "over 50", "normal to the ab plane": "over 50"}, "electron_mass_within_layers_mₑ": "over 50", "electron_density_of_states_mass_mₑ": 31, "effective_density_of_conduction_states_at_300_K_per_cm3": 4.3e+21, "conduction_bottom_at": "zone-boundary point k = (0.5, 0, 0)", "distance_to_the_next_conduction_band_of_its_spin_eV": 0.02, "hole_mass_mₑ": 26, "hole_masses_by_direction_mₑ": {"at 10° from a": 10, "at 3° from b": 50, "normal to the ab plane": "over 50"}, "hole_mass_within_layers_mₑ": 17, "hole_density_of_states_mass_mₑ": 19, "effective_density_of_valence_states_at_300_K_per_cm3": 2.2e+21, "valence_top_at": "zone-boundary point k = (0, 0.5, 0)", "distance_to_the_next_valence_band_of_its_spin_eV": 0.45}, "ground_state": {"method": "r²SCAN+rVV10", "program": "dft", "energy_above_hull_meV_per_atom": 0, "magnetic_order": "antiferromagnetic", "kind_of_order_is_decided_in_this_method": false}, "notes_on_the_results": {"notes": ["Spin–orbit coupling, which is left out, takes much of r²SCAN+rVV10's gap, so the real masses may be far from these, and even several times lighter.", "Electrons, whose edge lies at the zone-boundary point k = (0.5, 0, 0): 39.6 mₑ at 19° from [1−10], 100 at 20° from [110] and 1400 normal to the ab plane, with a harmonic mean of 83. Within the layers the mass runs from 39.6 mₑ at 19° from [1−10] to 100 at 20° from [110], with a harmonic mean of 57, or 44.2 with the heavier counted as 50. Their density-of-states mass, with all bands and valleys, is 30.9 mₑ. At the edge's own wavevector, the next band of its spin lies 0.13 eV higher. Among the states within 0.1 eV of the edge, that vertical distance falls to about 0.02 eV.", "Holes, whose edge lies at the zone-boundary point k = (0, 0.5, 0): 10.5 mₑ at 10° from a, 49.9 at 3° from b and 1300 normal to the ab plane, with a harmonic mean of 25.8. Within the layers the mass runs from 10.5 mₑ at 10° from a to 49.9 at 3° from b, with a harmonic mean of 17.3. Their density-of-states mass, with all bands and valleys, is 19.5 mₑ. At the edge's own wavevector, the next band of its spin lies 0.46 eV lower. Among the states within 0.1 eV of the edge, that vertical distance falls to about 0.45 eV.", "The gap of these bands, 0.48 eV, is well under HSE06's, 2.04, so their edges may be other states than the real ones, or have other shapes.", "The remaining notes are on the crystal's structure and ground state.", "The crystal's relaxation began in space group P1 with 15 atoms in the primitive cell, and ended within 0.03 Å of the higher symmetry of space group P-1.", "The magnetic order is undecided, since the lowest states are too close to rank with confidence.", "The gap depends on the order: in r²SCAN+rVV10 and on the same k-points, another state, with a net moment of 4.0 μB per formula unit, has a gap that is 0.09 eV narrower.", "By the formula's charges, its Ir has four 5d electrons, and in an octahedron spin–orbit coupling usually leaves such an ion with no moment (J = 0). So the real crystal may well have no moments on Ir, and no order of them. In our tests K₂OsBr₆ and Ba₂YIrO₆ kept their moments even with the coupling, though both are really non-magnetic (Warzanowski et al., doi:10.1103/PhysRevB.108.125120, 2023; and Hammerath et al., arXiv:1707.06027, 2017)."], "on_the_method": {"known_error": "We have no test on magnets or on bands as narrow as its electrons' and holes', whose masses depend strongly on the functional, and whose real carriers often hop as small polarons."}}, "run_times": {"this_property": ["r²SCAN+rVV10 single point with band energies, 5 runs (15 atoms, 192 k-points, spin-polarised): from 32 s (bands at 1 k-point) to 81 s (bands at 320 k-points) on 16 vCPUs (AMD EPYC), summing to 4.6 min.", "BoltzTraP2, band interpolation and Boltzmann transport (15 atoms, 8 bands, 142 irreducible k-points): 5 s on 4 vCPUs (AMD EPYC).", "Together these used 74 vCPU-minutes."]}}